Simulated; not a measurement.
{"fragment": "CH3CH(CH3)OH", "formula": "C3H8O", "covered_by": "O*, 10 in the cell, or 9.8 a nm²", "face": "Ru(0001)", "about": "Part of a network of reactions for the thermal atomic layer deposition of Ru on itself. The slab was cut from the crystal at rev-vdW-DF2's lattice (a = 2.711, c = 4.276 Å), and is 6.4 Å thick, with its lowest 50% of atoms held. In rev-vdW-DF2's tests of this slab with Cl, CO and an adatom, a finer k-mesh than the energies' moved an energy of adsorption by up to 0.01 eV (0.5%), a wider cell (where the site was the same) by 0.01 eV (0.6%), and more held layers by 0.07 eV (3.3%), where the percentages are of those energies' mean size.", "method": "Plane-wave PAW DFT in our DFT code. rev-vdW-DF2 made the structures and vibrations, from starts that learned potentials proposed, and r²SCAN+rVV10, optB88-vdW and RPBE are single points on those structures. optB88-vdW is close kin to rev-vdW-DF2, so their agreement shows little. RPBE has no dispersion, so it binds large fragments too weakly, to the slab and to each other. A star marks what is adsorbed. Energies are electronic, with no zero-point energy unless they say so. PET-MAD ran with D3 dispersion. The slab is Ru64, with its lowest 32 atoms held, in a cell of 1.02 nm² by 25 Å, with a dipole correction. Its k-mesh is 2×2 shifted for structures and 3×3 shifted for energies, which are extrapolated from a Gaussian smearing of 0.2 eV. Each energy had a search for lower electronic states. rev-vdW-DF2's also tested for a magnet, and the other methods have spin only where it found one. In a bond or a structure the slab's atoms are marked (s) and the layer's (l), and z is from the slab's highest atom under the layer alone. Atoms count as bonded within 1.22 times the sum of their covalent radii plus 0.1 Å, and hollows of different stacking aren't told apart. Wavenumbers are with the slab held still, so by the reduced mass the stretch of a bond to one of its atoms is too low, by up to about half where that atom is much the lighter. The layer is held still too, so the stretch of a heavy atom's bond to one of its light atoms can be several times too low. The layer's copies are spectators, and whatever the equation names is added to them. Every structure has that same count, which stay whole on the slab but are arranged anew, and its energy is taken against the layer alone, as its own search arranged it, which needn't be the lowest way. What is added can squeeze the spectators into the rest of a small cell, which can cost more than on a wide face at this coverage. Only a metal atom that is added, bare or in a complex, may bond to spectators, and not if one of its ligands is their like. Any other bond to one counts as another species, and so as another step. Whether such a layer would form, or last at a process's temperature, isn't tested here.", "the_layer_alone_in_rev-vdW-DF2": {"copies_by_their_bonds": {"O to 3 Ru": 10}}, "known_errors": ["Against 9 binding energies of H, O and small molecules on Ru, Rh and Ir, derived from measurements, the mean absolute error was 0.33 eV (29% of the mean size) in rev-vdW-DF2, 0.49 (43%) in r²SCAN+rVV10, 0.33 (29%) in optB88-vdW and 0.29 (25%) in RPBE. In rev-vdW-DF2, all of them were too strong. RPBE's error is mostly that of NH₃ and two alkanes, which it binds too weakly or not at all. In rev-vdW-DF2, 7 differences between them of over 0.2 eV (0.61 on average) were 25% off, and 100% had the right sign. So rev-vdW-DF2 missed our pass mark (0.2 eV and 25%, with differences under 50% off and 85% right in sign). Trends between faces are barely tested. No measured case had a halogen, a precursor or a large ligand, or was on Mo or a compound.", "That check is of clean faces. Among spectators only two values were checked, water's binding among O on Ru and CO's barrier to burning among O on Rh (with 0.44 of a layer, against the measured 0.5), and the mean absolute error was 0.18 eV (20% of the mean size) in rev-vdW-DF2, 0.33 (37%) in r²SCAN+rVV10, 0.18 (21%) in optB88-vdW and 0.27 (30%) in RPBE. These are too few for a pass.", "A lower arrangement may exist. A fragment that is no step's reactant has seldom had such a start.", "Of 161 random states and tops on covered faces, a search twice as long from another seed found one lower by over 0.1 eV for 29 (18%), by 1.12 eV at most, and only a higher one for 25. It found one for 1 of the 2 that had none.", "In 14 random cases with no spin in the narrower cells, VASP's r²SCAN+rVV10 gave the saddles' heights over their two ends within 0.008 eV of this program's on average (1.0% of their mean size), and 0.04 eV at worst."], "search": "The learned potential PET-MAD relaxed 72 starts, and then 48 changes to the lowest. Another learned potential relaxed the lowest again. DFT relaxed 4 of the proposed structures.", "reaction": "CH3CH(CH3)OH(g) → CH3CH(CH3)OH*", "its_energy_eV": {"covered": {"rev-vdW-DF2": -1.23, "r²SCAN+rVV10": -1.46, "optB88-vdW": -1.33, "RPBE": -0.24, "range": "1.22 eV, 115% of their mean size (0.23 eV without RPBE)", "signs": "agree"}, "clean": {"rev-vdW-DF2": -0.91, "r²SCAN+rVV10": -1.1, "optB88-vdW": -0.97, "RPBE": -0.02}}, "rise_from_the_clean_face_eV": {"rev-vdW-DF2": -0.32, "r²SCAN+rVV10": -0.36, "optB88-vdW": -0.37, "RPBE": -0.22, "range": "0.15 eV, 47% of their mean size (0.05 eV without RPBE)", "signs": "agree"}, "in_rev-vdW-DF2": {"bonded": "O to 1 Ru", "bonded_on_the_clean_face": "O to 1 Ru", "bonds_to_the_slab_Å": {"O11–Ru(s)": [2.15]}, "own_bonds_Å": {"C1–C5": 1.52, "C5–C7": 1.52, "C5–O11": 1.47}, "bader_charge_e": 0.12, "bader_charges_e": {"C1": 0.02, "C5": 0.42, "C7": 0.02, "O11": -1.07}, "work_function_eV": {"the_layer_alone": 6.38, "with_it": 5.26}, "wavenumbers_cm-1": "23 30 54 84 143 209 218 283 293 381 398 517 794 888 909 917 1062 1128 1137 1250 1312 1344 1359 1375 1425 1429 1446 1450 2930 2939 2946 3006 3014 3027 3029 3508", "to_the_nearest_spectators_Å": ["H12–O(l) 2.15", "H3–O(l) 2.77", "H8–O(l) 2.84"], "structure_Å": "C1 0.00 0.00 3.91; H2 0.62 -0.44 4.71; H3 -0.36 -0.81 3.26; H4 -0.87 0.48 4.39; C5 0.82 1.01 3.13; H6 1.65 0.51 2.61; C7 1.34 2.18 3.94; H8 1.90 2.88 3.30; H9 2.01 1.82 4.73; H10 0.51 2.73 4.41; O11 0.00 1.53 2.02; H12 -0.82 1.97 2.34; Ru(s) 0.23 1.39 -0.11; O(l) -2.47 2.95 1.36; O(l) -1.21 -2.44 1.20; O(l) 2.82 4.55 1.20"}, "run_times": ["a search for a fragment's layers with the learned potential PET-MAD (82 atoms): 707 s on 16 vCPUs (AMD EPYC).", "anneals by molecular dynamics, and relaxations with a learned potential, and not DFT (74 atoms): 107 s on one shared H100.", "relaxations with a learned potential, and not DFT, 2 runs (74 to 86 atoms): 1 s each on one shared H100.", "rev-vdW-DF2 relaxation of a slab in our DFT code, 8 runs (74 to 86 atoms): 36 to 697 s each on 16 vCPUs (AMD EPYC, Intel Xeon).", "rev-vdW-DF2 single point on a slab in our DFT code, with a search for lower electronic states, 4 runs (74 to 86 atoms): 19 to 270 s each on 16 vCPUs (AMD EPYC).", "a search for a fragment's poses with the learned potential PET-MAD (76 atoms): 499 s on 16 vCPUs (AMD EPYC).", "a search for a fragment's poses among spectators with the learned potential PET-MAD (86 atoms): 368 s on 16 vCPUs (AMD EPYC).", "r²SCAN+rVV10 single point on a slab in our DFT code, with a search for lower electronic states, 2 runs (74 to 86 atoms): 116 to 421 s each on 16 vCPUs (AMD EPYC, Intel Xeon).", "optB88-vdW single point on a slab in our DFT code, with a search for lower electronic states, 2 runs (74 to 86 atoms): 38 to 111 s each on 16 vCPUs (AMD EPYC, Intel Xeon).", "RPBE single point on a slab in our DFT code, with a search for lower electronic states, 2 runs (74 to 86 atoms): 33 to 154 s each on 16 vCPUs (AMD EPYC, Intel Xeon).", "rev-vdW-DF2 force constants of an adsorbate by finite differences in our DFT code, 2 runs (86 atoms): 899 to 1,122 s each on 16 vCPUs (Intel Xeon)."]}